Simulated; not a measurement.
{"formula": "KAsP2O8", "space_group": "R-3", "property": "spin–orbit splittings at the band edges", "method": {"name": "r²SCAN with spin–orbit coupling", "program": "dft", "known_error": "In our tests on 11 semiconductors with no atom heavier than tellurium, r²SCAN's split-off energies were typically 5% under the measured ones (in Carrier and Wei, arXiv:cond-mat/0403409), while its gaps are usually too narrow, and its spin splittings have had only one test against measurement (Sakano et al., arXiv:1205.3005)."}, "notes": ["The bands, and so the gap, were made self-consistent with spin–orbit coupling, with no atom moved.", "The crystal has an inversion, which with time reversal keeps every level twofold, so no band's spins are split.", "Coordinates of k are in the reciprocal axes of the conventional cell.", "The remaining notes are on the crystal's structure and ground state.", "The gap in r²SCAN is typically 20 to 30% too narrow, by our tests."], "values": {"r²SCAN_gap_without_the_coupling_eV": 4.25, "r²SCAN_gap_with_the_coupling_eV": 4.24, "valence_top_at": "zone-boundary point k = (0, 0, 1.5)", "conduction_bottom_at": "Γ", "valence_spin_splitting_meV": 0, "valence_spin_splitting_coefficient_α_eV_Å": 0, "conduction_spin_splitting_meV": 0, "conduction_spin_splitting_coefficient_α_eV_Å": 0}, "structure": {"cell": {"a": 4.615, "c": 25.45}, "sites": [["K", "3a", 0, 0, 0], ["As", "3b", 0, 0, 0.5], ["P", "6c", 0, 0, 0.2312], ["O", "6c", 0, 0, 0.2893], ["O", "18f", 0.0008, 0.3714, 0.8756]], "relaxed_in": "r²SCAN", "starting_structure": "a calculated one from the Alexandria database"}, "ground_state": {"method": "r²SCAN", "program": "dft", "energy_above_hull_meV_per_atom": 0, "magnetic_order": "none"}, "notes_on_the_results": {"notes": ["Without the coupling, neither edge is a threefold level that lies clear of the other bands, so no split-off energy is given."]}, "run_times": {"this_property": ["r²SCAN+SOC single point with band energies (12 atoms, 64 k-points, with a search for the band edges over many further k-points): 9 s on 16 vCPUs (Intel Xeon)."]}}